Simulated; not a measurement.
{"formula": "S2BrCl", "space_group": "P1", "property": "band gap", "method": {"name": "HSE06, without phonons or spin–orbit coupling, but for the values that name the coupling", "program": "dft", "known_error": ""}, "caution": "The crystal's structure or ground state is in some doubt; see the notes after the results.", "structure": {"cell": {"a": 4.081, "b": 7.398, "c": 7.911, "alpha": 89.05, "beta": 83.23, "gamma": 89.24}, "sites": [["S", "1a", 0, 0, 0], ["S", "1a", 0.149, 0.5501, 0.6596], ["S", "1a", 0.4522, 0.6855, 0.5013], ["S", "1a", 0.6876, 0.1467, 0.1416], ["Br", "1a", 0.5544, 0.9564, 0.6102], ["Br", "1a", 0.9427, 0.3134, 0.3288], ["Cl", "1a", 0.0527, 0.7476, 0.1168], ["Cl", "1a", 0.4045, 0.3913, 0.8272]], "relaxed_in": "r²SCAN+rVV10", "starting_structure": "a calculated one from the Alexandria database"}, "values": {"band_gap_eV": 2.97, "gap_type": "direct", "valence_top_at": "Γ", "conduction_bottom_at": "Γ", "least_direct_gap_eV": 2.97, "band_gap_with_spin_orbit_eV": 2.95}, "ground_state": {"method": "r²SCAN+rVV10", "program": "dft", "energy_above_hull_meV_per_atom": 25, "band_gap_eV": 2.15, "magnetic_order": "none"}, "notes_on_the_results": {"notes": ["The gap with spin–orbit coupling is HSE06's, less the 0.02 eV that the coupling takes from the gap in r²SCAN on this structure.", "The remaining notes are on the crystal's structure and ground state.", "The crystal's relaxation moved far from the starting structure."]}, "run_times": {"this_property": ["HSE06 single point with band energies (8 atoms, 54 k-points, bands at 7 k-points): 16 s on 16 vCPUs (Intel Xeon).", "r²SCAN single point (8 atoms, 48 k-points): 8 s on 4 vCPUs (Intel Xeon).", "r²SCAN single point (8 atoms, 180 k-points): 9 s on 16 vCPUs (Intel Xeon).", "r²SCAN single point with band energies (8 atoms, 48 k-points, bands at 143 k-points): 10 s on 16 vCPUs (Intel Xeon).", "r²SCAN single point with band energies (8 atoms, 48 k-points, bands at 30 k-points): 10 s on 4 vCPUs (Intel Xeon).", "r²SCAN+SOC single point with band energies (8 atoms, 48 k-points, with a search for the band edges over many further k-points): 16 s on 16 vCPUs (AMD EPYC).", "Together these used 15 vCPU-minutes.", "Of these, the runs added for a study of the band edges with spin–orbit coupling (methods run: r²SCAN, r²SCAN+SOC) used 11 vCPU-minutes.", "A calculation may also rest on runs that weren't added for it."]}}